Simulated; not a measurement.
{"formula": "Sr2BiV3O11", "space_group": "P-1", "property": "point defect", "of": {"defect": "Sn on Bi's site"}, "method": {"name": "DD-RSH-CAM supercell at one k-point, with the atoms held where r²SCAN left them after a search in PBEsol, and corrected for its size", "program": "VASP 6.6.1, with our DFT code for the band gap and the permittivities, and pydefect 0.10.1 for the correction", "known_error": "Seventeen donors' levels were 0.19 eV from measured ones on average, but the six deeper than 0.1 eV were 0.4 off and the worst 1.7."}, "notes": ["Charges from +1 to −1 were calculated, in a supercell of 68 atoms whose images lie 9.7 Å apart. There, at one mean-value k-point, away from Γ, VASP relaxed nine defect structures with PBEsol, and then, with r²SCAN, the best at each charge that the defect held. A relaxation stops, often at its first step in the second functional, once it is predicted to gain under 4 meV more in the first or 8 meV in the second, and that gain is counted. One that runs out of steps may have up to 50 meV left. The size correction (after Kumagai and Oba) uses a static permittivity of 12.8 to 20.0 by axis.", "Only the nearest neighbours are listed, so longer bonds may be left out."], "caution": "Some of these results are doubtful; see the notes after them.", "values": {"host_band_gap_eV": 5.4, "stable_charges": null, "transition_levels": [{"charges": "+1/0", "above_valence_band_eV": 2.81, "below_conduction_band_eV": 2.6}, {"charges": "0/-1", "above_valence_band_eV": null, "below_conduction_band_eV": null}]}, "structure": {"cell": {"a": 6.984, "b": 7.009, "c": 10.225, "alpha": 98.87, "beta": 95.76, "gamma": 92.54}, "sites": [["Sr", "2i", 0.147, 0.2543, 0.4761], ["Sr", "2i", 0.1583, 0.6079, 0.8646], ["Bi", "2i", 0.3468, 0.076, 0.1406], ["V", "2i", 0.1392, 0.1114, 0.8351], ["V", "2i", 0.3423, 0.7634, 0.5391], ["V", "2i", 0.3683, 0.5769, 0.237], ["O", "2i", 0.0451, 0.0578, 0.2327], ["O", "2i", 0.084, 0.2584, 0.9726], ["O", "2i", 0.1634, 0.4655, 0.2633], ["O", "2i", 0.1861, 0.9139, 0.489], ["O", "2i", 0.2002, 0.2576, 0.7301], ["O", "2i", 0.1998, 0.6041, 0.5986], ["O", "2i", 0.3276, 0.7493, 0.1375], ["O", "2i", 0.3285, 0.9719, 0.8927], ["O", "2i", 0.4686, 0.1264, 0.3506], ["O", "2i", 0.4734, 0.6596, 0.4055], ["O", "2i", 0.4926, 0.4026, 0.1561]], "relaxed_in": "r²SCAN", "starting_structure": "a calculated one from the Materials Project"}, "ground_state": {"method": "r²SCAN", "program": "our DFT code", "energy_above_hull_meV_per_atom": 0, "magnetic_order": "none"}, "notes_on_the_results": {"notes": ["VASP then ran DD-RSH-CAM on four of the defect's structures and on the perfect cell, with the atoms held. Those are the states that were stable in r²SCAN or might become so, and the hybrid hasn't tested any other charge. The valence-band top is the perfect cell's highest level, moved by r²SCAN's step from its k-point to the true top, and the gap of 5.4 eV is DD-RSH-CAM's by our DFT code. These values leave out spin–orbit coupling, which narrows the ground state's gap by 0.09 eV. DD-RSH-CAM's share of exact exchange falls from 100% at short range to 25% at long range, which is the inverse of the crystal's electronic permittivity, and is half way between at 0.4 Å. Where a band edge is made of d levels whose shell isn't full, DD-RSH-CAM's gap can be far too wide: by 1 to 3 eV in the monoxides from MnO to NiO (Liu et al., 2020, J. Phys.: Condens. Matter 32, 015502). In our tests it is 0.7 eV too wide in TiO₂, whose shell is empty, and in LiCoO₂, whose cobalt has no moment, it is 6.5 eV where HSE06 gives 4.2.", "The study in r²SCAN has these doubts. At a charge of −1, but for the move of the conduction-band bottom to HSE06's, electrons are bound hardly more deeply than in the perfect crystal, if at all, and may lie on the host. So that charge isn't counted. Whether a charge more negative than +1 is stable isn't known, since that turns on an energy that this method can't give. The hybrid ran only on its structures, so a level beside a charge of −1 isn't settled here either.", "As the Fermi level rises through the gap, the defect's charge seems to go from +1 to 0, then −1. (+1/0) lies 2.81 eV above the valence-band top and 2.60 eV below the conduction-band bottom. (0/−1) isn't settled, and came out 5.05 eV above the valence-band top and 0.35 eV below the conduction-band bottom.", "Counting from the valence-band top, the study from r²SCAN's energies, in HSE06's gap of 4.0 eV, has (+1/−1) at 3.00 eV. That puts (+1/−1) 1.05 eV below HSE06's conduction-band bottom. Not all of that study's levels are settled.", "At a charge of −1, it has 6 O at 2.19 to 2.61 Å, where Bi had 6 O at 2.20 to 2.52 Å. At a charge of 0, with one unpaired electron and 93% of the atoms' spin on one V, it has 6 O at 2.04 to 2.12 Å, where Bi had 6 O at 2.20 to 2.52 Å, and lies 0.3 Å off the site. At a charge of +1, it has 6 O at 2.03 to 2.12 Å, where Bi had 6 O at 2.20 to 2.52 Å, and lies 0.3 Å off the site.", "At a charge of 0, DD-RSH-CAM leaves a force of 1.5 eV/Å, net of any in the perfect cell, on an atom, so that state might gain up to some tenths of an eV by relaxing.", "The remaining notes are on the crystal's structure and ground state.", "Without spin–orbit coupling, a wide gap in r²SCAN of an oxide of Bi is typically within about 10% of the measured edge of absorption."]}, "run_times": {"this_property": ["Our DFT code, r²SCAN DFPT permittivity and Born charges with their ground state (34 atoms, 24 k-points, further k-points of its own for the field's response): 40 s on 16 vCPUs (AMD EPYC).", "Our DFT code, RPA@r²SCAN dielectric matrix at one q-point with its ground state (34 atoms, 2 k-points, 2,049 empty bands, 150 eV screening cutoff): 2.0 min on 16 vCPUs (AMD EPYC).", "Our DFT code, DD-RSH-CAM single point (34 atoms, 12 k-points): 3.3 min on 16 vCPUs (AMD EPYC).", "Our DFT code, DD-RSH-CAM's screened stand-in single point with band energies (34 atoms, 12 k-points, bands at 2 k-points): 4.1 min on 16 vCPUs (AMD EPYC).", "Our DFT code, r²SCAN single point (34 atoms, 24 k-points): 10 s on 16 vCPUs (AMD EPYC).", "Our DFT code, HSE06 single point with band energies (34 atoms, 12 k-points, bands at 2 k-points): 3.6 min on 16 vCPUs (AMD EPYC).", "Our DFT code, r²SCAN single point with band energies (34 atoms, 40 k-points, bands at 4 k-points): 15 s on 16 vCPUs (AMD EPYC).", "Our DFT code, r²SCAN DFPT Γ-point phonons, permittivity and Born charges with their ground state (34 atoms, 24 k-points, further k-points of its own for the field's response): 2.3 min on 16 vCPUs (Intel Xeon).", "pydefect, finite-size charge corrections, 18 runs: 2 to 5 s each on 4 vCPUs, summing to 57 s.", "Its runs, timed or not, include those on the perfect crystal, and the semilocal search for the defect's structures."]}}